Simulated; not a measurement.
{"formula": "SrAl2O4", "space_group": "P2_1", "property": "relaxed structure and ground state", "method": {"name": "MS2", "program": "VASP 6.6.1", "in_general": "The crystal is relaxed with density functional theory in VASP, a plane-wave PAW code, using MS2, a meta-GGA functional, with spin. DFT starts from a learned potential's guess (PET-MAD or PET-OMat) where that lies near the starting structure, and from the starting structure too where the guess goes far. A few collinear magnetic orders are tried wherever a moment survives, and the relaxation keeps the starting symmetry unless such an order lowers it. All this is at 0 K, for perfectly ordered crystals, without zero-point energy, spin–orbit coupling, a Hubbard U or long-range dispersion forces. VASP gives the energies, forces and stresses, and our own optimiser moves the atoms and the cell, with the stress corrected for the finite cutoff. In our tests, runs on one structure settled in states up to 0.17 eV per atom apart, and volumes were up to 8% too small."}, "structure": {"cell": {"a": 5.162, "b": 8.797, "c": 8.437, "beta": 93.51}, "sites": [["Sr", "2a", 0.1981, 0, 0.0312], ["Sr", "2a", 0.2515, 0.9924, 0.4903], ["Al", "2a", 0.1986, 0.323, 0.3201], ["Al", "2a", 0.223, 0.3253, 0.7085], ["Al", "2a", 0.2704, 0.6549, 0.1998], ["Al", "2a", 0.2896, 0.6625, 0.8097], ["O", "2a", 0.0626, 0.2002, 0.8301], ["O", "2a", 0.1011, 0.8291, 0.7922], ["O", "2a", 0.1023, 0.5103, 0.7311], ["O", "2a", 0.1186, 0.2744, 0.5136], ["O", "2a", 0.3427, 0.503, 0.3286], ["O", "2a", 0.3528, 0.6056, 0.008], ["O", "2a", 0.4055, 0.1765, 0.2673], ["O", "2a", 0.436, 0.8224, 0.2635]], "relaxed_in": "MS2", "starting_structure": "a measured one from the Crystallography Open Database", "before_relaxation": {"space_group": "P2_1", "cell": {"a": 5.163, "b": 8.816, "c": 8.447, "beta": 93.42}, "sites": [["Sr", "2a", 0.202, 0, 0.0292], ["Sr", "2a", 0.2507, 0.9929, 0.4905], ["Al", "2a", 0.2025, 0.3222, 0.3191], ["Al", "2a", 0.2236, 0.3244, 0.7087], ["Al", "2a", 0.2713, 0.6535, 0.2003], ["Al", "2a", 0.2842, 0.6615, 0.8105], ["O", "2a", 0.064, 0.1959, 0.826], ["O", "2a", 0.094, 0.8239, 0.794], ["O", "2a", 0.102, 0.5089, 0.735], ["O", "2a", 0.124, 0.2739, 0.513], ["O", "2a", 0.345, 0.4999, 0.327], ["O", "2a", 0.349, 0.6049, 0.01], ["O", "2a", 0.411, 0.1769, 0.264], ["O", "2a", 0.436, 0.8189, 0.265]]}}, "values": {"volume_Å3_per_atom": 13.66, "density_g_per_cm3": 3.57, "formation_energy_eV_per_atom": -3.142, "band_gap_eV": 4.55, "least_direct_gap_eV": 4.63, "magnetic_order": "none"}, "measured": ["Measured at an unlisted temperature: a = 5.163 Å, b = 8.816 Å, c = 8.447 Å and β = 93.42° (Zeitschrift für anorganische und allgemeine Chemie, 1981; COD 2002284). The relaxed volume is 0.4% smaller. In the measured cell, the relaxed fractional coordinates put every atom within 0.06 Å of its measured place."], "notes_on_the_results": {"notes": ["Relaxed SrAl₂O₄: space group P2_1, 28 atoms in the primitive cell, 13.66 Å³ per atom, 3.57 g/cm³", "Neighbours: Sr1 has 8 O at 2.51 to 3.21 Å and 4 Al at 3.23 to 3.36 Å [2 more O at 3.57 to 3.64 Å]. Sr2 has 7 O (6 at 2.52 to 2.71 and 1 at 3.07 Å) [2 more O at 3.51 to 3.59 Å]. Al1, Al2, Al3 and Al4 have 4 O at 1.74 to 1.77 Å [AlO₄ tetrahedron, angles 102 to 115°]. O1, O2 and O6 have 2 Al at 1.75 to 1.77 Å (119 to 140° apart) and 2 Sr (1 at 2.51 to 2.54 and 1 at 2.99 to 3.21 Å). O3, O4, O7 and O8 have 2 Al at 1.74 to 1.77 Å (121 to 137° apart) and 2 Sr at 2.54 to 2.74 Å. O5 has 2 Al at 1.75 Å (126° apart) and 1 Sr at 2.52 Å. The shortest Al–Al distance is 3.03 Å and Sr–Sr 3.87 Å.", "Formation energy: −3.142 eV per atom, from fcc Sr (space group Fm-3m), fcc Al (space group Fm-3m) and O₂ molecules.", "Magnetism: no moments survive from a start with parallel spins.", "Band gap (MS2): 4.55 eV, indirect, from the zone-boundary point k = (0.5, 0, 0) to Γ. The least direct gap is 4.63 eV, at Γ. Here k is in the reciprocal axes of the conventional cell."]}, "run_times": {"this_calculation": ["The learned potential PET-MAD, first guess at the structure, which DFT may not use (28 atoms): 14 s on 4 vCPUs (Intel Xeon).", "VASP, MS2 single point (28 atoms, 12 k-points, spin-polarised, light settings): 11 min on 4 vCPUs (AMD EPYC).", "VASP, MS2 single point (28 atoms, 54 k-points): 3.0 min on 16 vCPUs (AMD EPYC).", "The learned potential PET-OMat, finite-difference Hessian to precondition DFT's relaxation (28 atoms): 14 s on 4 vCPUs (Intel Xeon).", "VASP, MS2 relaxation (28 atoms, 12 k-points, 3 steps): 4.3 min on 16 vCPUs (AMD EPYC).", "VASP, MS2 single point with band energies (28 atoms, 24 k-points, bands at 87 k-points): 9.6 min on 16 vCPUs (AMD EPYC).", "Together these used 5.2 vCPU-hours."]}}